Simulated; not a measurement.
{"formula": "HoZrSb", "space_group": "I4/mmm", "property": "Bader charges", "method": {"name": "r²SCAN+rVV10, with Bader's analysis of the density", "program": "our DFT code", "known_error": "In our tests on ten compounds of lanthanides with 4f in the core, our DFT code's charge on the lanthanide was 0.03 to 0.08 e higher than VASP's, and no other element's differed by more."}, "notes": ["A Bader charge is not an oxidation state: in a salt it's usually smaller, and in an alloy it also counts how the atoms share the space.", "Our own script averages the atoms' charges, and gives any maximum of the density on a bond between two like atoms of a non-metal or metalloid to those atoms.", "Electrons between the atoms, as in an electride, count as an atom's unless the density has a maximum there.", "The values leave out spin–orbit coupling.", "The remaining notes are on the crystal's structure and ground state.", "Ho is calculated as trivalent, with its 4f electrons held in the core, so their moment and levels are left out. Its PAW file is pslibrary's, regenerated with an added f projector that was set by agreement with VASP.", "The ground state's values with spin–orbit coupling are our DFT code's without it, plus the changes that VASP finds in r²SCAN, since our DFT code can't add it with our PAW files that hold 4f electrons in the core."], "caution": "The crystal's structure or ground state is in some doubt; see the notes after the results.", "structure": {"cell": {"a": 4.24, "c": 16.494}, "sites": [["Ho", "4e", 0, 0, 0.1766], ["Zr", "4c", 0, 0.5, 0], ["Sb", "4e", 0, 0, 0.366]], "relaxed_in": "r²SCAN+rVV10", "starting_structure": "a calculated one from the Materials Project"}, "values": {"mean_charges_e": {"Ho": 1.38, "Zr": 0.57, "Sb": -1.94}, "mean_basin_volumes_Å3": {"Ho": 18.8, "Zr": 20.0, "Sb": 35.3}}, "ground_state": {"method": "r²SCAN+rVV10", "program": "our DFT code", "energy_above_hull_meV_per_atom": 0, "magnetic_order_without_4f_moments": "ferromagnetic", "kind_of_order_is_decided_in_this_method": false}, "notes_on_the_results": {"notes": ["The remaining notes are on the crystal's structure and ground state.", "The magnetic order is undecided, since the lowest states are too close to rank with confidence. DFT often gives a metal weak moments, outside its 4f shells, that the real one lacks, so this one's may not be real."]}, "run_times": {"this_property": ["Our DFT code, r²SCAN+rVV10 single point with Bader charges (6 atoms, 576 k-points, spin-polarised): 45 s on 4 vCPUs (AMD EPYC)."]}}